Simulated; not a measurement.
{"formula": "Co2Al", "space_group": "Cmcm", "property": "optical response and colour of a metal", "method": {"name": "r²SCAN", "program": "dft", "known_error": "In our tests on 21 metals, its reflectance near 633 nm missed the measured one by 4 percentage points in the median, but by 19 to 28 in copper, TiN and AuAl₂, and in an earlier test by 38 in VN."}, "notes": ["The spectrum is that of independent particles, without local fields or spin–orbit coupling. The free electrons' damping isn't calculated, but taken as 0.1 eV. The transitions between bands are smeared by 0.1 eV, and their lifetimes, which would smooth peaks and dips, are left out.", "A reflectance is a flat surface's at normal incidence, and the colour is that of its mirror reflection in daylight. They and ε are means over polarisations. The film is free-standing and has that mean ε, and the sunlight is AM1.5G. The sphere is far smaller than the wavelength, and a value for a range is a mean over photon energy.", "These are the figures of the magnetic order that is given, and can change much with that order. The plasma energy and colour can be far off if the moments are false.", "The lowest plasmon is taken as the first energy at which ε₁ rises through zero with an ε₂ under 2, or under 5 if that zero is sharp. The strongest peak of energy loss can lie far higher. Over 8 eV ε₁ often grazes zero, so the plasmon can be many eV wide, and another zero could have counted. Its energy hasn't been tested against measurement.", "The remaining notes are on the crystal's structure and ground state.", "r²SCAN puts the magnetic metals Cr, Fe and Co too low in energy beside many of their compounds, so one that has been made can seem unstable, most of all where that element is among its competing phases.", "r²SCAN can give a metal moments that are too large, or that the real one lacks, and can choose the wrong order."], "values": {"unscreened_plasma_energy_of_free_electrons_eV": 5.52, "least_unscreened_plasma_energy_over_polarisations_eV": 4.82, "polarisation_of_plasmon_and_onset": "along c", "lowest_plasmon_eV": 18.1, "interband_onset_eV": null, "reflectance_percent": {"450 nm": 46, "550 nm": 50, "633 nm": 54, "650 nm": 55}, "permittivity_at_633_nm": {"ε1": -3.3, "ε2": 15}, "interband_ε2": {"0.5 eV": 53, "0.75 eV": 34, "1 eV": 26, "1.25 eV": 20, "1.5 eV": 16, "2 eV": 14, "3 eV": 12, "5 eV": 6.5}, "plasmonic_quality_−ε1/ε2_at_633_nm": 0.23, "colour_CIELAB": {"L*": 76, "a*": 0, "b*": 5, "C*": 5}, "sunlight_absorbed_by_an_opaque_piece_percent": 39, "daylight_through_a_10_nm_film_percent": 31, "width_of_hyperbolic_range_eV": 0.0, "absorption_of_a_small_sphere_in_water_um2_per_um3": {"400 to 700 nm": 19, "700 to 1350 nm": 6.4}, "mean_interband_ε2_from_800_to_2500_nm": 27}, "structure": {"cell": {"a": 2.828, "b": 12.185, "c": 3.988}, "sites": [["Co", "4c", 0, 0.0869, 0.25], ["Co", "4c", 0, 0.7468, 0.25], ["Al", "4c", 0, 0.4186, 0.25]], "relaxed_in": "r²SCAN", "starting_structure": "a calculated one from the Alexandria database"}, "ground_state": {"method": "r²SCAN", "program": "dft", "energy_above_hull_meV_per_atom": 60, "magnetic_order": "ferromagnetic"}, "notes_on_the_results": {"notes": ["The free electrons' plasma energy is 5.52 eV (5.7 along a, 4.8 along b and 6.0 along c). The plasmon is given for light polarised along c, where the crystal conducts best. That polarisation's ε₁ first rises through zero at 2.10 eV, but with an ε₂ of 14 that is too damped to count as a plasmon. The lowest zero that is sharp, or has little loss, is the plasmon at 18.10 eV.", "Up to 8 eV, the mean ε₂ of the transitions between bands has a local peak of 10 at 6.0 eV. For light polarised along c, the ε₂ of the transitions between bands is already over 1 at 0.3 eV, the lowest energy that is looked at, so no onset is given. A clear window, in which it stays under 1 just above the plasmon, is looked for only where the plasmon lies under 5 eV.", "At 633 nm, depending on the polarisation, it reflects 58% along a, 54% along b and 51% along c, a contrast of 7 points.", "Between 0.5 and 5 eV, a small sphere of it in water absorbs with its most prominent peak at 4.74 eV, where its cross-section for each volume is 57 μm² per μm³ and ε is −0.13 + 7.1i for the polarisation that absorbs most. The sphere's plasmon needs ε₁ near −3.5 and a small ε₂.", "From 2.66 eV to 3.59 eV, ε₁ is negative for one polarisation and positive for another, and that is the widest of several such stretches. But to count as hyperbolic it has to be larger in size than ε₂ in both, and no such range is 0.05 eV wide. Within that stretch it comes nearest at 3.28 eV, where ε is −1.1 + 8.9i along a, 1.3 + 10i along b and −1.1 + 13i along c."]}, "run_times": {"this_property": ["r²SCAN single point with independent-particle optics (6 atoms, 1,280 k-points, 640-point k-mesh for the optics, 86 bands, k·p interpolation between the k-points, spin-polarised): 2.6 min on 4 vCPUs (AMD EPYC)."]}}